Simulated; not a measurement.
{"formula": "NiPtTaO6", "space_group": "P4_2nm", "property": "magnetic ground state among collinear orders", "method": {"name": "r²SCAN+U (U = 2.4 eV on Ni)", "program": "dft", "known_error": "On oxides and halides with a U in our tests, it told rightly whether a magnet has a net moment or is an antiferromagnet in 158 of 184, missed measured ordered moments by 0.3 μB on average, and gave an order to 10 of 11 that really have none. Its competing phases and elements may have used any of our builds. Put on one zero, their energies agreed within 0.13 meV per atom in nine of ten, but about one magnetic run in fifty ended in another state."}, "notes": ["The moments are spins alone, and a site's is that within a sphere whose radius is about 0.4 of its atom's shortest bond.", "A label such as O1 counts that element's sites, in the structure's order.", "The values with spin–orbit coupling rest on a further run, with no atom moved and the spins started along c. All the others leave it out.", "Moments that are too large can reverse the polarisation's sign, as they do in iron."], "caution": "Some of these results are doubtful; see the notes after them.", "values": {"magnetic_order": "ferromagnetic", "kind_of_order_is_decided_in_this_method": true, "net_moment_μB_per_formula_unit": 2.97, "magnetisation_T": 0.35, "site_moments_μB": {"Ni": 1.74, "Pt": 0.27, "O1": 0.12, "O2": 0.17, "O3": 0.12}, "spin_polarisation_at_fermi_level_percent": -43, "with_spin_orbit": {"sizes_of_spin_moments_μB": {"Ni": 1.72, "Pt": 0.21, "O": 0.11}, "net_spin_moment_μB_per_formula_unit": 2.71}, "without_it_on_the_same_k_points": {"sizes_of_spin_moments_μB": {"Ni": 1.74, "Pt": 0.27, "O": 0.13}, "net_spin_moment_μB_per_formula_unit": 2.97}, "list_of_orders": [{"order": "parallel spins", "energy_meV_per_magnetic_atom": 0}, {"order": "spins opposed in all of the Ni–Ni pairs at 4.65 Å and half at 5.65 Å", "energy_meV_per_magnetic_atom": 14.5}, {"order": "spins opposed in none of the Ni–Ni pairs at 4.65 Å and half at 5.65 Å", "energy_meV_per_magnetic_atom": 15.6}, {"order": "spins opposed in half of the Ni–Ni pairs at 4.65 Å and half at 5.65 Å", "energy_meV_per_magnetic_atom": 19.3}]}, "structure": {"cell": {"a": 4.648, "c": 9.18}, "sites": [["Ni", "2a", 0, 0, 0], ["Pt", "2a", 0, 0, 0.3341], ["Ta", "2a", 0, 0, 0.6715], ["O", "4c", 0.1909, 0.1909, 0.5028], ["O", "4c", 0.1956, 0.1956, 0.1711], ["O", "4c", 0.2032, 0.2032, 0.8279]], "relaxed_in": "r²SCAN+U (U = 2.4 eV on Ni)", "starting_structure": "a calculated one from the Alexandria database"}, "ground_state": {"method": "r²SCAN+U", "program": "dft", "energy_above_hull_meV_per_atom": 51}, "notes_on_the_results": {"notes": ["By their coarse meshes of k-points, the list's energies can be several meV off.", "The polarisation is averaged over about 0.1 eV, and is negative since it favours the minority spin.", "This is the lowest state found from 15 collinear starts. The list's distances and energies, per Ni, are from rougher runs with fewer k-points, on the structure relaxed from parallel spins. With the two compared states relaxed and with the full k-points, the best other state (spins opposed in none of the pairs at 4.65 Å and all at 5.65 Å) lies 10.7 meV per Ni higher. The list leaves out further states, from +21 up.", "The electrons with a U may settle in several states, and this is the lowest that a search found in this cell.", "The majority spin has a gap of 1.85 eV, with the Fermi level within 0.05 eV of its lower edge.", "The crystal comes out as a metal with its U, which suits insulators: a U favours moments, and an order of charges or orbitals that would open a gap can be missed.", "Spin–orbit coupling takes the ground state's density of states at the Fermi level from 0.30 to 0.39 per eV per atom."]}}